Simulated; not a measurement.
{"formula": "Ba2Rh3PtSn4", "space_group": "P-4m2", "property": "Bader charges", "method": {"name": "r²SCAN, with Bader's analysis of the density", "program": "our DFT code", "known_error": "In our tests on over 100 crystals, our DFT code's and VASP's mean charges of an element differed by 0.01 e in the median, and by about 0.3 e at most, in perchlorates, where our DFT code's match a calculation with all the electrons."}, "notes": ["Sites are numbered by element in the order of the structure's list, and are given only where an element's atoms differ by 0.05 e or more.", "A Bader charge is not an oxidation state: in a salt it's usually smaller, and in an alloy it also counts how the atoms share the space.", "Our own script averages the atoms' charges, and gives any maximum of the density on a bond between two like atoms of a non-metal or metalloid to those atoms.", "Electrons between the atoms, as in an electride, count as an atom's unless the density has a maximum there.", "The values leave out spin–orbit coupling."], "structure": {"cell": {"a": 4.712, "c": 10.648}, "sites": [["Ba", "2g", 0, 0.5, 0.2438], ["Rh", "1a", 0, 0, 0], ["Rh", "2g", 0, 0.5, 0.6248], ["Pt", "1b", 0.5, 0.5, 0], ["Sn", "1c", 0.5, 0.5, 0.5], ["Sn", "1d", 0, 0, 0.5], ["Sn", "2g", 0, 0.5, 0.879]], "relaxed_in": "r²SCAN", "starting_structure": "a calculated one from the Alexandria database"}, "values": {"mean_charges_e": {"Ba": 1.28, "Rh": -0.9, "Pt": -1.08, "Sn": 0.31}, "charges_of_unlike_sites_e": {"Rh1": -0.7, "Rh2": -1.01, "Sn1": 0.25, "Sn2": 0.25, "Sn3": 0.36}, "mean_basin_volumes_Å3": {"Ba": 25.2, "Rh": 23.8, "Pt": 25.3, "Sn": 22.3}}, "ground_state": {"method": "r²SCAN", "program": "our DFT code", "energy_above_hull_meV_per_atom": 48, "magnetic_order": "none"}, "run_times": {"this_property": ["Our DFT code, r²SCAN single point with Bader charges (10 atoms, 384 k-points): 46 s on 4 vCPUs (AMD EPYC)."]}}